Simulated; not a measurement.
{"fragment": "Cl", "formula": "Cl", "covered_by": "I*, 7 in the cell, or 6.2 a nm²", "face": "Mo(110)", "about": "Part of a network of reactions for the thermal atomic layer deposition of Mo on itself. The slab was cut from the crystal at rev-vdW-DF2's lattice (a = 3.149 Å), and is 6.7 Å thick, with its lowest 50% of atoms held. In rev-vdW-DF2's tests of this slab with Cl, CO and an adatom, a finer k-mesh than the energies' moved an energy of adsorption by up to 0.03 eV (1.5%), a wider cell (where the site was the same) by 0.02 eV (0.8%), and more held layers by 0.02 eV (0.9%), where the percentages are of those energies' mean size. ", "method": "Plane-wave PAW DFT in our DFT code. rev-vdW-DF2 made the structures and vibrations, from starts that learned potentials proposed, and r²SCAN+rVV10, optB88-vdW and RPBE are single points on those structures. optB88-vdW is close kin to rev-vdW-DF2, so their agreement shows little. RPBE has no dispersion, so it binds large fragments too weakly, to the slab and to each other. A star marks what is adsorbed. Energies are electronic, with no zero-point energy unless they say so. PET-MAD ran with D3 dispersion. The slab is Mo64, with its lowest 32 atoms held, in a cell of 1.12 nm² by 22.5 Å, with a dipole correction. Its k-mesh is 2×2 shifted for structures and 3×3 for energies, which are extrapolated from a Gaussian smearing of 0.2 eV. Each energy had a search for lower electronic states. rev-vdW-DF2's also tested for a magnet, and the other methods have spin only where it found one. In a bond or a structure the slab's atoms are marked (s) and the layer's (l), and z is from the slab's highest atom under the layer alone. Atoms count as bonded within 1.22 times the sum of their covalent radii plus 0.1 Å, and hollows of different stacking aren't told apart. Wavenumbers are with the slab held still, so by the reduced mass the stretch of a bond to one of its atoms is too low, by up to about half where that atom is much the lighter. The layer is held still too, so the stretch of a heavy atom's bond to one of its light atoms can be several times too low. The layer's copies are spectators, and whatever the equation names is added to them. Every structure has that same count, which stay whole on the slab but are arranged anew, and its energy is taken against the layer alone, as its own search arranged it, which needn't be the lowest way. What is added can squeeze the spectators into the rest of a small cell, which can cost more than on a wide face at this coverage. Only a metal atom that is added, bare or in a complex, may bond to spectators, and not if one of its ligands is their like. Any other bond to one counts as another species, and so as another step. Whether such a layer would form, or last at a process's temperature, isn't tested here.", "the_layer_alone_in_rev-vdW-DF2": {"copies_by_their_bonds": {"I to 3 Mo": 6, "I to 4 Mo": 1}}, "known_errors": ["Against 9 binding energies of H, O and small molecules on Ru, Rh and Ir, derived from measurements, the mean absolute error was 0.33 eV (29% of the mean size) in rev-vdW-DF2, 0.49 (43%) in r²SCAN+rVV10, 0.33 (29%) in optB88-vdW and 0.29 (25%) in RPBE. In rev-vdW-DF2, all of them were too strong. RPBE's error is mostly that of NH₃ and two alkanes, which it binds too weakly or not at all. In rev-vdW-DF2, 7 differences between them of over 0.2 eV (0.61 on average) were 25% off, and 100% had the right sign. So rev-vdW-DF2 missed our pass mark (0.2 eV and 25%, with differences under 50% off and 85% right in sign). Trends between faces are barely tested. No measured case had a halogen, a precursor or a large ligand, or was on Mo or a compound.", "That check is of clean faces. Among spectators only two values were checked, water's binding among O on Ru and CO's barrier to burning among O on Rh (with 0.44 of a layer, against the measured 0.5), and the mean absolute error was 0.18 eV (20% of the mean size) in rev-vdW-DF2, 0.33 (37%) in r²SCAN+rVV10, 0.18 (21%) in optB88-vdW and 0.27 (30%) in RPBE. These are too few for a pass.", "A lower arrangement may exist. A fragment that is no step's reactant has seldom had such a start.", "Of 161 random states and tops on covered faces, a search twice as long from another seed found one lower by over 0.1 eV for 29 (18%), by 1.12 eV at most, and only a higher one for 25. It found one for 1 of the 2 that had none.", "In 14 random cases with no spin in the narrower cells, VASP's r²SCAN+rVV10 gave the saddles' heights over their two ends within 0.008 eV of this program's on average (1.0% of their mean size), and 0.04 eV at worst."], "search": "The learned potential PET-MAD relaxed 56 starts, and then 32 changes to the lowest. Another learned potential relaxed the lowest again. DFT relaxed 1 of the proposed structures.", "reaction": "Cl(g) → Cl*", "its_energy_eV": {"covered": {"rev-vdW-DF2": -3.91, "r²SCAN+rVV10": -3.99, "optB88-vdW": -3.87, "RPBE": -3.11, "range": "0.88 eV, 24% of their mean size (0.12 eV without RPBE)", "signs": "agree"}, "clean": {"rev-vdW-DF2": -4.42, "r²SCAN+rVV10": -4.57, "optB88-vdW": -4.37, "RPBE": -3.83}}, "rise_from_the_clean_face_eV": {"rev-vdW-DF2": 0.51, "r²SCAN+rVV10": 0.58, "optB88-vdW": 0.5, "RPBE": 0.72, "range": "0.22 eV, 38% of their mean size (0.08 eV without RPBE)", "signs": "agree"}, "in_rev-vdW-DF2": {"bonded": "Cl to 3 Mo", "bonded_on_the_clean_face": "Cl to 3 Mo", "bonds_to_the_slab_Å": {"Cl1–Mo(s)": [2.45, 2.61, 2.61]}, "bader_charge_e": -0.6, "work_function_eV": {"the_layer_alone": 4.12, "with_it": 4.12}, "wavenumbers_cm-1": "145 151 249", "to_the_nearest_spectators_Å": ["Cl1–I(l) 3.65", "Cl1–I(l) 3.65", "Cl1–I(l) 3.96"], "structure_Å": "Cl1 0.00 0.00 1.83; Mo(s) -1.70 -0.71 -0.02; Mo(s) 1.10 -0.78 -0.21; Mo(s) 0.11 1.84 -0.02; I(l) -3.36 -1.37 2.23; I(l) 0.18 3.62 2.23; I(l) 0.18 -3.94 2.23"}, "run_times": ["a search for a fragment's layers with the learned potential PET-MAD (74 atoms): 528 s on 16 vCPUs (AMD EPYC).", "anneals by molecular dynamics, and relaxations with a learned potential, and not DFT (71 atoms): 73 s on one shared H100.", "relaxations with a learned potential, and not DFT, 2 runs (71 to 72 atoms): 1 s each on one shared H100.", "rev-vdW-DF2 relaxation of a slab in our DFT code, 6 runs (71 to 72 atoms): 42 to 97 s each on 16 vCPUs (AMD EPYC).", "rev-vdW-DF2 single point on a slab in our DFT code, with a search for lower electronic states, 3 runs (71 to 72 atoms): 50 to 496 s each on 16 vCPUs (AMD EPYC, Intel Xeon).", "a search for a fragment's poses with the learned potential PET-MAD (65 atoms): 40 s on 16 vCPUs (AMD EPYC).", "a search for a fragment's poses among spectators with the learned potential PET-MAD (72 atoms): 269 s on 16 vCPUs (Intel Xeon).", "r²SCAN+rVV10 single point on a slab in our DFT code, with a search for lower electronic states, 2 runs (71 to 72 atoms): 153 to 196 s each on 16 vCPUs (AMD EPYC).", "optB88-vdW single point on a slab in our DFT code, with a search for lower electronic states, 2 runs (71 to 72 atoms): 46 to 60 s each on 16 vCPUs (AMD EPYC).", "RPBE single point on a slab in our DFT code, with a search for lower electronic states, 2 runs (71 to 72 atoms): 42 to 64 s each on 16 vCPUs (AMD EPYC, Intel Xeon).", "rev-vdW-DF2 force constants of an adsorbate by finite differences in our DFT code (72 atoms): 177 s on 16 vCPUs (Intel Xeon)."]}